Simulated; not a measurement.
{"formula": "ScIn(AsO4)2", "space_group": "I-4m2", "property": "lattice thermal conductivity", "of": {"temperature_K": 600}, "method": {"name": "the phonons' Boltzmann equation with three-phonon, four-phonon and isotope scattering, and wave-like tunnelling between branches, on forces from r²SCAN", "program": "The DFT code, phono3py 4.13 and FourPhonon 1.3, with our own scripts for the force constants", "known_error": "In our test of r²SCAN near 300 K on 7 crystals with such strongly damped phonons, it was typically a factor of 1.4 from the measured value, and mostly too low."}, "notes": ["The crystal is taken as perfectly ordered, and any mixing of its elements on one kind of site, as in a solid solution, would usually lower the conductivity, and greatly if their masses differ widely.", "The conductivity is a mean over directions, for the perfect lattice as it is at 0 K, whether or not that survives to this temperature.", "The force constants were fitted to the forces in 118 randomly displaced supercells, with Born charges found by perturbation theory with r²SCAN.", "The strongest bonds set the cubic forces' share, which says little of a loosely held atom.", "The carriers' medians are weighted by the heat that each mode carries, and that of the free path needn't be the product of the other two. These medians follow whichever modes still carry the heat, so more scattering can raise them.", "Branches are counted from the lowest at each wavevector.", "The phonons' mesh has 686 wavevectors, and a listed mode's share of the heat is that of all its equivalent wavevectors together. The modes nearest Γ also stand for the longer waves that the mesh misses, so their shares, and those of the lowest frequencies, depend on the mesh.", "Tunnelling between branches is in the conductivity, and is left out of the shares of the heat and of the medians.", "An element's sites are numbered in the order in which the structure lists them.", "Wavevectors q are in the reciprocal axes of the conventional cell.", "The remaining notes are on the crystal's structure and ground state.", "The gap in r²SCAN is typically 20 to 30% too narrow, by our tests."], "caution": "Some of these results are doubtful; see the notes after them.", "values": {"conductivity_W_per_m_K": 3.5, "conductivity_by_axis_W_per_m_K": {"a": 3.3, "b": 3.3, "c": 3.9}, "isotopically_pure_conductivity_W_per_m_K": 3.5, "conductivity_in_100_nm_grains_W_per_m_K": 3.0, "conductivity_by_axis_within_one_100_nm_grain_W_per_m_K": {"a": 2.8, "b": 2.8, "c": 3.4}, "frequency_below_which_heat_is_carried_in_100_nm_grains_cm-1": {"50%": 88, "90%": 266}, "percent_of_heat_by_the_lowest_three_branches_in_100_nm_grains": 68, "lattice_thermal_diffusivity_mm2_per_s": 1.1, "isochoric_heat_capacity_MJ_per_m3_K": 3.17, "heat_carriers": {"median_free_path_nm": 11, "median_speed_km_per_s": 3.4, "median_lifetime_ps": 3.0, "percent_of_heat_capacity_that_carries_half_the_heat": 1.0}, "frequency_below_which_heat_is_carried_cm-1": {"50%": 80, "90%": 235}, "percent_of_heat_by_frequency_cm-1": {"0 to 50": 24, "50 to 100": 41, "100 to 150": 15, "150 to 200": 8, "200 to 250": 4, "250 to 300": 2, "300 to 350": 2, "350 to 400": 1, "over 400": 4}, "percent_of_heat_by_branch": {"1": 31, "2": 22, "3": 21, "4": 3, "5": 2, "6": 2, "7 to 36": 20}, "modes_that_carry_the_most_heat": [{"branch": 1, "at": "q = (1/7, 0, 0)", "equivalent_wavevectors": 4, "frequency_cm-1": 17, "speed_km_per_s": 2.4, "lifetime_ps": 74, "percent_of_heat": 4.6}, {"branch": 3, "at": "q = (1/7, 0, 1/7)", "equivalent_wavevectors": 8, "frequency_cm-1": 78, "speed_km_per_s": 7.2, "lifetime_ps": 4.3, "percent_of_heat": 4.3}, {"branch": 2, "at": "q = (1/7, 0, 0)", "equivalent_wavevectors": 4, "frequency_cm-1": 28, "speed_km_per_s": 3.9, "lifetime_ps": 20, "percent_of_heat": 3.2}, {"branch": 3, "at": "q = (1/7, 0, 0)", "equivalent_wavevectors": 4, "frequency_cm-1": 49, "speed_km_per_s": 6.8, "lifetime_ps": 6.5, "percent_of_heat": 3.2}, {"branch": 3, "at": "q = (0, 0, 1/7)", "equivalent_wavevectors": 2, "frequency_cm-1": 64, "speed_km_per_s": 8.1, "lifetime_ps": 6.8, "percent_of_heat": 2.7}, {"branch": 1, "at": "q = (1/7, 0, 1/7)", "equivalent_wavevectors": 8, "frequency_cm-1": 34, "speed_km_per_s": 3.4, "lifetime_ps": 12, "percent_of_heat": 2.6}, {"branch": 3, "at": "q = (1/7, 1/7, 1/7)", "equivalent_wavevectors": 8, "frequency_cm-1": 87, "speed_km_per_s": 6.7, "lifetime_ps": 3.3, "percent_of_heat": 2.5}, {"branch": 2, "at": "q = (1/7, 0, 1/7)", "equivalent_wavevectors": 8, "frequency_cm-1": 44, "speed_km_per_s": 4.2, "lifetime_ps": 6.3, "percent_of_heat": 2.1}], "heat_capacity_weighted_anharmonic_linewidth_percent_of_frequency": 4.4, "cubic_forces_at_classical_thermal_displacements_percent_of_harmonic": 20, "four_phonon_percent_of_heat_carrying_phonons_scattering": 12, "tunnelling_percent_of_conductivity": 19}, "structure": {"cell": {"a": 6.783, "c": 6.158}, "sites": [["Sc", "2a", 0, 0, 0], ["In", "2c", 0, 0.5, 0.25], ["As", "2b", 0, 0, 0.5], ["As", "2d", 0, 0.5, 0.75], ["O", "8i", 0.1831, 0, 0.6855], ["O", "8i", 0.3123, 0, 0.0701]], "relaxed_in": "r²SCAN", "starting_structure": "a calculated one from the Alexandria database"}, "ground_state": {"method": "r²SCAN", "program": "dft", "energy_above_hull_meV_per_atom": 15, "magnetic_order": "none"}, "notes_on_the_results": {"notes": ["The conductivity would be 13% higher without four-phonon scattering, and 1% higher in the relaxation-time approximation.", "Our own correction for the longest sound waves, which phono3py's mesh samples poorly, gives 11% of the conductivity.", "The grains' walls are taken to scatter every phonon. The conductivity in grains includes 0.66 W/(m K) of tunnelling, which was calculated again with the walls' scattering added to the modes' widths. The values by axis within one grain include tunnelling.", "Tunnelling isn't calculated again for the mean values without four-phonon scattering and with one isotope of each element, but is held at 0.66 W/(m K).", "By the fitted force constants, the lowest optical mode at Γ is 90 cm⁻¹, moving the atoms mostly perpendicular to c, with 100% of its kinetic energy on O (51% on O1 and 49% on O2); and the lowest mode of the waves that double the cell, at the zone-boundary point q = (0, 0, 1), is 80 cm⁻¹, moving the atoms mostly perpendicular to c, with 41% of its kinetic energy on In, 31% on As (20% on As1 and 12% on As2) and 20% on O (11% on O1). A mode can be low because its atoms are heavy, so these shares needn't show which atom is held most loosely.", "At 600 K its phonons are strongly damped. Heat then also shifts their frequencies, which is left out, and can change the value by a third or more.", "A separate calculation of its harmonic spectrum, by frozen waves, found no imaginary mode at its own wavevectors."]}, "run_times": {"this_property": ["Drawing of randomly displaced supercells: 2 s on 4 vCPUs (Intel Xeon).", "r²SCAN single point, 72 runs: from 10 s (48 atoms, 4 k-points) to 28 s (60 atoms, 6 k-points) on 4 vCPUs (AMD EPYC), summing to 22 min.", "r²SCAN single point, 50 runs: from 5 s (60 atoms, 2×2×2 k-mesh) to 13 s (60 atoms, 9 k-points) on 16 vCPUs (AMD EPYC), summing to 8.3 min.", "r²SCAN DFPT permittivity and Born charges with their ground state (12 atoms, 4×4×4 k-mesh, further k-points of its own for the field's response): 23 s on 4 vCPUs (AMD EPYC).", "phono3py and FourPhonon, phonon Boltzmann transport with three-phonon scattering and randomly sampled four-phonon processes, after a fit of force constants to given forces (12 atoms, 686 three-phonon q-points): 3.0 min on 16 vCPUs (Intel Xeon).", "Together these used 4.6 vCPU-hours."]}}